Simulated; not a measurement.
{"formula": "Mg2Zn7", "space_group": "R-3m", "property": "optical response and colour of a metal", "method": {"name": "r²SCAN", "program": "dft", "known_error": "In our tests on 21 metals, its reflectance near 633 nm missed the measured one by 4 percentage points in the median, but by 19 to 28 in copper, TiN and AuAl₂, and in an earlier test by 38 in VN."}, "notes": ["The spectrum is that of independent particles, without local fields or spin–orbit coupling. The free electrons' damping isn't calculated, but taken as 0.1 eV. The transitions between bands are smeared by 0.1 eV, and their lifetimes, which would smooth peaks and dips, are left out.", "A reflectance is a flat surface's at normal incidence, and the colour is that of its mirror reflection in daylight. They and ε are means over polarisations. The film is free-standing and has that mean ε, and the sunlight is AM1.5G. The sphere is far smaller than the wavelength, and a value for a range is a mean over photon energy. The dip is the lowest clear local minimum from 390 to 750 nm, and its place is only rough.", "The lowest plasmon is taken as the first energy at which ε₁ rises through zero with an ε₂ under 2, or under 5 if that zero is sharp. The strongest peak of energy loss can lie far higher. Over 8 eV ε₁ often grazes zero, so the plasmon can be many eV wide, and another zero could have counted. Its energy hasn't been tested against measurement."], "structure": {"cell": {"a": 5.125, "c": 37.786}, "sites": [["Mg", "6c", 0, 0, 0.3499], ["Mg", "6c", 0, 0, 0.4519], ["Zn", "3a", 0, 0, 0], ["Zn", "6c", 0, 0, 0.1107], ["Zn", "6c", 0, 0, 0.2227], ["Zn", "9d", 0.5, 0, 0.5], ["Zn", "18h", 0.165, 0.835, 0.7214]], "relaxed_in": "r²SCAN", "starting_structure": "a calculated one from the Alexandria database"}, "values": {"unscreened_plasma_energy_of_free_electrons_eV": 5.37, "least_unscreened_plasma_energy_over_polarisations_eV": 4.96, "polarisation_of_plasmon_and_onset": "across c", "lowest_plasmon_eV": 11.87, "interband_onset_eV": null, "reflectance_percent": {"450 nm": 77, "550 nm": 74, "633 nm": 73, "650 nm": 74}, "permittivity_at_633_nm": {"ε1": -18, "ε2": 28}, "dip_in_reflectance": {"wavelength_nm": 600, "reflectance_percent": 71}, "interband_ε2": {"0.5 eV": 143, "0.75 eV": 86, "1 eV": 65, "1.25 eV": 54, "1.5 eV": 46, "2 eV": 28, "3 eV": 13, "5 eV": 2.1}, "plasmonic_quality_−ε1/ε2_at_633_nm": 0.66, "colour_CIELAB": {"L*": 89, "a*": 0, "b*": -3, "C*": 3}, "sunlight_absorbed_by_an_opaque_piece_percent": 23, "daylight_through_a_10_nm_film_percent": 11, "width_of_hyperbolic_range_eV": 0.0, "absorption_of_a_small_sphere_in_water_um2_per_um3": {"400 to 700 nm": 7.4, "700 to 1350 nm": 2.4}, "mean_interband_ε2_from_800_to_2500_nm": 71}, "ground_state": {"method": "r²SCAN", "program": "dft", "energy_above_hull_meV_per_atom": 32, "magnetic_order": "none"}, "notes_on_the_results": {"notes": ["The free electrons' plasma energy is 5.37 eV (5.6 across c and 5.0 along c). The plasmon is given for light polarised across c, where the crystal conducts best. With the transitions between bands, the lowest plasmon lies at 11.87 eV, where that polarisation's ε₁ rises through zero and ε₂, with the free electrons' part, is 0.62.", "For light polarised across c, the ε₂ of the transitions between bands is already over 1 at 0.3 eV, the lowest energy that is looked at, so no onset is given. A clear window, in which it stays under 1 just above the plasmon, is looked for only where the plasmon lies under 5 eV.", "At 633 nm, by axis, ε is −23 + 26i across c and −8.4 + 31i along c. Depending on the polarisation, it reflects 76% across c and 66% along c, a contrast of 11 points by the unrounded values.", "The absorption of a small sphere of it in water has no strong, clear peak between 0.5 and 5 eV, but rises to 83 μm² per μm³ by 5 eV. The sphere's plasmon needs ε₁ near −3.5 and a small ε₂."]}, "run_times": {"this_property": ["r²SCAN single point with independent-particle optics (18 atoms, 338 k-points, 169-point k-mesh for the optics, 193 bands, k·p interpolation between the k-points): 42 s on 16 vCPUs (AMD EPYC)."]}}